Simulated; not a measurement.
{"formula": "KNa3Ag2P2", "space_group": "Pm", "property": "spin–orbit splittings at the band edges", "method": {"name": "r²SCAN with spin–orbit coupling", "program": "dft", "known_error": "In our tests on 11 semiconductors with no atom heavier than tellurium, r²SCAN's split-off energies were typically 5% under the measured ones (in Carrier and Wei, arXiv:cond-mat/0403409), while its gaps are usually too narrow, and its spin splittings have had only one test against measurement (Sakano et al., arXiv:1205.3005)."}, "notes": ["The bands, and so the gap, were made self-consistent with spin–orbit coupling, with no atom moved.", "Coordinates of k are in the reciprocal axes of the conventional cell."], "structure": {"cell": {"a": 5.675, "b": 5.643, "c": 5.95, "beta": 101.72}, "sites": [["K", "1a", 0, 0, 0], ["Na", "1a", 0.3529, 0, 0.6557], ["Na", "1b", 0.08, 0.5, 0.3771], ["Na", "1b", 0.7189, 0.5, 0.707], ["Ag", "2c", 0.5408, 0.252, 0.1873], ["P", "1a", 0.7958, 0, 0.469], ["P", "1b", 0.2779, 0.5, 0.9051]], "relaxed_in": "r²SCAN", "starting_structure": "a calculated one from the Open Quantum Materials Database"}, "values": {"r²SCAN_gap_without_the_coupling_eV": 1.04, "r²SCAN_gap_with_the_coupling_eV": 1.03, "valence_top_at": "zone-boundary point k = (0.5, 0, −0.5)", "conduction_bottom_at": "Γ", "valence_spin_splitting_meV": 0, "valence_spin_splitting_coefficient_α_eV_Å": "under 0.05", "conduction_spin_splitting_meV": 0, "conduction_spin_splitting_coefficient_α_eV_Å": 0.21}, "ground_state": {"method": "r²SCAN", "program": "dft", "energy_above_hull_meV_per_atom": 26, "magnetic_order": "none"}, "notes_on_the_results": {"notes": ["Without the coupling, neither edge is a threefold level that lies clear of the other bands, so no split-off energy is given.", "Spins at the valence edge: the band's two branches lie within 1 meV of each other. Near the zone-boundary point k = (0.5, 0, −0.5) they have no splitting that is linear in k, or one with a coefficient under 0.05 eV Å. The fit gives about 0.018, which is too small to be resolved here.", "Spins at the conduction edge: the band's two branches lie within 1 meV of each other. Near Γ they part by 2αk, with a linear coefficient α of 0.21 eV Å along [0 1 0] and next to nothing across it. The spins keep mostly to one axis, along [3 0 −2]. Their component along it makes up 98% of their squared length, with each direction of k weighted by its splitting squared. Rashba's pattern makes up 45% of the spins' squared length, with the same weights.", "The remaining notes are on the crystal's structure and ground state.", "At its size, the gap in r²SCAN is typically 20 to 40% too narrow, by our tests, and can be under half the real one."]}, "run_times": {"this_property": ["r²SCAN+SOC single point with band energies (8 atoms, 48 k-points, with a search for the band edges over many further k-points): 45 s on 16 vCPUs (Intel Xeon)."]}}